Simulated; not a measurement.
{"series": "on α-cristobalite SiO₂(101) with 4.9 single silanols per nm²: first SiHL₃ binds at O–H and loses L as HL; and in this step NH₃ replaces the grafted group's L with NH₂, releasing HL", "what_changes": "the ligand L", "about": "These values are gathered from the members' own records, and the series may have further members that aren't given here. A pair of members is compared in the methods that have both. The methods disagree on it if two put it in opposite orders, each by more than any stated margin, and it's otherwise too close to tell if one is within that margin. Signs are counted likewise. A percentage is null where the mean size is within the margin. Agreement between methods doesn't show that they're right.", "quantities": [{"quantity": "the adsorption energy, in eV", "methods_and_checks": ["Plane-wave PAW DFT on slabs in the DFT code, with no zero-point terms. A learned potential proposed the structures, r²SCAN+rVV10 converged them, and any other method is a single point on those. This sort of step missed our check against measurements. Against 4 measured apparent activation energies, of silanes with silica's OH and of water with Al–CH₃, with zero-point terms added, r²SCAN+rVV10 was off by 0.27 eV on average (31% of their mean size), and too low in 2. On the same structures the error was 0.26 eV (30%) in HSE06-D3(BJ), 0.28 eV (33%) in rev-vdW-DF2, 0.48 eV (56%) in RPBE. Of 5 differences over 0.3 eV between those cases, r²SCAN+rVV10 had the right sign in 3, and was off by 0.45 eV (55%) on average. One reference was measured in supercritical CO₂, and one is our slope through two measured rates. No barrier of a metal precursor, or on a nitride, was checked. As a rough test of energies, one molecule's ligand exchanges in r²SCAN+rVV10 released this share of a whole cycle's measured heat, which includes the film's condensation: 72% for Al₂O₃. RPBE has no dispersion term, so can put a state that dispersion binds, as it does a large adsorbed molecule, far too high. The methods' agreement is therefore also counted without it. A value “on a cluster” is a hybrid's on the slab, corrected to the named method on a cluster that is cut from it, and so isn't independent of that hybrid's."], "members": [{"member": "Cl", "r²SCAN+rVV10": -0.75, "CCSD(T) on a cluster": -0.62, "HSE06-D3(BJ)": -0.72, "rev-vdW-DF2": -0.64, "RPBE": -0.11, "ωB97M-V": -0.67}, {"member": "NMe₂", "note": "Its own record lists a doubt. Its path starts with one bond already parted, for which no saddle was located.", "r²SCAN+rVV10": -0.7, "CCSD(T) on a cluster": -0.66, "HSE06-D3(BJ)": -0.7, "rev-vdW-DF2": -0.66, "RPBE": -0.33, "ωB97M-V": -0.65}], "agreement": {"margin": 0.03, "all methods but CCSD(T) on a cluster and RPBE": {"on_each_member's_sign": {"agree": 2, "disagree": 0}, "on_each_pair's_order": {"agree": 0, "disagree": 0, "too_close_to_tell": 1}}, "all methods": {"on_each_member's_sign": {"agree": 2, "disagree": 0}, "on_each_pair's_order": {"agree": 0, "disagree": 1}}, "HSE06-D3(BJ) against r²SCAN+rVV10": {"on_each_member's_sign": {"agree": 2, "disagree": 0}, "on_each_pair's_order": {"agree": 0, "disagree": 0, "too_close_to_tell": 1}, "mean_difference": 0.015, "mean_absolute_difference_as_percent_of_the_mean_size": 2.1, "mean_absolute_difference_in_changes_between_members_as_percent_of_their_mean_size": 60.0}, "rev-vdW-DF2 against r²SCAN+rVV10": {"on_each_member's_sign": {"agree": 2, "disagree": 0}, "on_each_pair's_order": {"agree": 0, "disagree": 0, "too_close_to_tell": 1}, "mean_difference": 0.075, "mean_absolute_difference_as_percent_of_the_mean_size": 10.3, "mean_absolute_difference_in_changes_between_members_as_percent_of_their_mean_size": 140.0}, "ωB97M-V against r²SCAN+rVV10": {"on_each_member's_sign": {"agree": 2, "disagree": 0}, "on_each_pair's_order": {"agree": 0, "disagree": 0, "too_close_to_tell": 1}, "mean_difference": 0.065, "mean_absolute_difference_as_percent_of_the_mean_size": 9.0, "mean_absolute_difference_in_changes_between_members_as_percent_of_their_mean_size": 60.0}, "CCSD(T) on a cluster against r²SCAN+rVV10": {"on_each_member's_sign": {"agree": 2, "disagree": 0}, "on_each_pair's_order": {"agree": 0, "disagree": 1}, "mean_difference": 0.085, "mean_absolute_difference_as_percent_of_the_mean_size": 11.7, "mean_absolute_difference_in_changes_between_members_as_percent_of_their_mean_size": 180.0}, "RPBE against r²SCAN+rVV10": {"on_each_member's_sign": {"agree": 2, "disagree": 0}, "on_each_pair's_order": {"agree": 0, "disagree": 1}, "mean_difference": 0.505, "mean_absolute_difference_as_percent_of_the_mean_size": 69.7, "mean_absolute_difference_in_changes_between_members_as_percent_of_their_mean_size": 540.0}}}, {"quantity": "the reaction energy, in eV", "methods_and_checks": ["Plane-wave PAW DFT on slabs in the DFT code, with no zero-point terms. A learned potential proposed the structures, r²SCAN+rVV10 converged them, and any other method is a single point on those. This sort of step missed our check against measurements. Against 4 measured apparent activation energies, of silanes with silica's OH and of water with Al–CH₃, with zero-point terms added, r²SCAN+rVV10 was off by 0.27 eV on average (31% of their mean size), and too low in 2. On the same structures the error was 0.26 eV (30%) in HSE06-D3(BJ), 0.28 eV (33%) in rev-vdW-DF2, 0.48 eV (56%) in RPBE. Of 5 differences over 0.3 eV between those cases, r²SCAN+rVV10 had the right sign in 3, and was off by 0.45 eV (55%) on average. One reference was measured in supercritical CO₂, and one is our slope through two measured rates. No barrier of a metal precursor, or on a nitride, was checked. As a rough test of energies, one molecule's ligand exchanges in r²SCAN+rVV10 released this share of a whole cycle's measured heat, which includes the film's condensation: 72% for Al₂O₃. RPBE has no dispersion term, so can put a state that dispersion binds, as it does a large adsorbed molecule, far too high. The methods' agreement is therefore also counted without it. A value “on a cluster” is a hybrid's on the slab, corrected to the named method on a cluster that is cut from it, and so isn't independent of that hybrid's."], "members": [{"member": "Cl", "r²SCAN+rVV10": 0.04, "HSE06-D3(BJ)": 0.06, "rev-vdW-DF2": 0.03, "RPBE": 0.17, "ωB97M-V": 0.05}, {"member": "NMe₂", "note": "Its own record lists a doubt.", "r²SCAN+rVV10": -0.11, "HSE06-D3(BJ)": -0.09, "rev-vdW-DF2": -0.06, "RPBE": -0.23, "ωB97M-V": -0.09}], "agreement": {"margin": 0.03, "all methods but RPBE": {"on_each_member's_sign": {"agree": 1, "disagree": 0, "too_close_to_tell": 1}, "on_each_pair's_order": {"agree": 1, "disagree": 0}}, "all methods": {"on_each_member's_sign": {"agree": 1, "disagree": 0, "too_close_to_tell": 1}, "on_each_pair's_order": {"agree": 1, "disagree": 0}}, "HSE06-D3(BJ) against r²SCAN+rVV10": {"on_each_member's_sign": {"agree": 2, "disagree": 0}, "on_each_pair's_order": {"agree": 1, "disagree": 0}, "mean_difference": 0.02, "mean_absolute_difference_as_percent_of_the_mean_size": 26.7, "mean_absolute_difference_in_changes_between_members_as_percent_of_their_mean_size": 0.0}, "rev-vdW-DF2 against r²SCAN+rVV10": {"on_each_member's_sign": {"agree": 1, "disagree": 0, "too_close_to_tell": 1}, "on_each_pair's_order": {"agree": 1, "disagree": 0}, "mean_difference": 0.02, "mean_absolute_difference_as_percent_of_the_mean_size": 40.0, "mean_absolute_difference_in_changes_between_members_as_percent_of_their_mean_size": 40.0}, "ωB97M-V against r²SCAN+rVV10": {"on_each_member's_sign": {"agree": 2, "disagree": 0}, "on_each_pair's_order": {"agree": 1, "disagree": 0}, "mean_difference": 0.015, "mean_absolute_difference_as_percent_of_the_mean_size": 20.0, "mean_absolute_difference_in_changes_between_members_as_percent_of_their_mean_size": 6.7}, "RPBE against r²SCAN+rVV10": {"on_each_member's_sign": {"agree": 2, "disagree": 0}, "on_each_pair's_order": {"agree": 1, "disagree": 0}, "mean_difference": 0.005, "mean_absolute_difference_as_percent_of_the_mean_size": 166.7, "mean_absolute_difference_in_changes_between_members_as_percent_of_their_mean_size": 166.7}}}]}